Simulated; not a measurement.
{"formula": "VFe5Pt6", "space_group": "Cmmm", "property": "magnetocrystalline anisotropy and orbital moments", "method": {"name": "r²SCAN with spin–orbit coupling, in the projected form, by second variation, summed by tetrahedra", "program": "dft", "known_error": "On 20 ferromagnetic metals in our tests, given their measured structures and orders, it had the measured easy direction for 16 and the anisotropy constant within a factor of two for 10, but another order can reverse its sign. r²SCAN has no unique form for spins that can tilt. On 60 random magnets with small cells, in the DFT code but with smearing, older PAW data and coarser k-meshes, the spin–orbit part in its multicollinear form, which we trust less, differed from the projected form's by a median of 21%, and had the other sign for 6. In the projected form, second variation came within 10% of self-consistent runs for 56 of the 58 of those that had both."}, "notes": ["The anisotropy field is 2K/M, the magnetic hardness is √(K/μ₀M²), and the bound on the energy product is for a coercivity as large as that field.", "With so heavy an element, second variation can be a third off a self-consistent result.", "The anisotropy is for 0 K, and includes the dipolar energy. We haven't tested the orbital moments against measurements.", "The remaining notes are on the crystal's structure and ground state.", "r²SCAN can give a metal moments that are too large, or that the real one lacks, and can choose the wrong order."], "structure": {"cell": {"a": 3.836, "b": 11.591, "c": 7.537}, "sites": [["V", "2a", 0, 0, 0], ["Fe", "2d", 0, 0, 0.5], ["Fe", "4i", 0, 0.3347, 0], ["Fe", "4j", 0, 0.334, 0.5], ["Pt", "4l", 0, 0.5, 0.2477], ["Pt", "8n", 0, 0.1667, 0.2489]], "relaxed_in": "r²SCAN", "starting_structure": "a calculated one from the Alexandria database"}, "values": {"anisotropy_constant_MJ_per_m3": 3.12, "anisotropy_energy_meV_per_magnetic_atom": 0.54, "easy_axis": "c", "hard_axis": "b", "direction_is_clear_of_the_k_point_error": true, "anisotropy_field_T": 7.2, "magnetic_hardness_parameter": 1.83, "bound_on_the_energy_product_kJ_per_m3": 233, "spin_magnetisation_T": 1.08, "orbital_moments_μB": {"spins along c": {"V": -0.002, "Fe1": 0.069, "Fe2": 0.061, "Fe3": 0.072, "Pt1": 0.064, "Pt2": 0.063}, "spins along a": {"V": -0.006, "Fe1": 0.071, "Fe2": 0.075, "Fe3": 0.072, "Pt1": 0.066, "Pt2": 0.066}}}, "ground_state": {"method": "r²SCAN", "program": "dft", "energy_above_hull_meV_per_atom": 0, "magnetic_order": "ferrimagnetic"}, "notes_on_the_results": {"notes": ["In the calculated order, spins are opposed in all of the Fe2–V pairs at 2.71 Å and in none of the Fe1–Fe3 pairs at 2.72 Å. An element's sites are numbered as they come in the structure. The real crystal's pattern can be another.", "Spin–orbit coupling is added to the collinear state by second variation. In r²SCAN the spin moments within atomic spheres are V −1.75, Fe1 3.28, Fe2 3.25, Fe3 3.27, Pt1 0.30, Pt2 0.33 μB. The magnetic atoms are taken to be those of V, Fe1, Fe2 and Fe3.", "The easiest direction is c. Spins along a cost 0.54 meV per magnetic atom more, and along b, the hardest, 0.68. The barrier between the first two is K = 3.12 MJ/m³, to within about 0.09 from the k-points and how they are summed.", "In meV per magnetic atom, the energy along a less that along c is made of +0.58 from spin–orbit coupling in second variation with smearing, −0.01 from removing the smearing and −0.03 from the dipolar fields between the atoms (without a sample's shape). Half the change in each element's spin–orbit energy is V −0.04, Fe −0.24, Pt +0.81. That splits what two elements cause together equally between them, and would add up to the first part if second order were exact.", "Orbital moments are means over a site's atoms, projected on orthogonalised (Löwdin) atomic orbitals, in second variation, and positive where parallel to the atom's spin.", "The dipolar part is summed over the spin density of the run without spin–orbit coupling. It leaves out each atom's field on itself, taking an atom to be all the points that lie nearest to it.", "In its projected form, r²SCAN sees the spin density only along the direction that is being tested, so a tilt of the spins away from that direction has no exchange field.", "The finest k-mesh has 8,100 points. The directions' energies are summed on it by tetrahedra, which have no smearing but converge more slowly with the k-mesh. The density, the spin and orbital moments and the elements' shares have a Gaussian smearing of 0.1 eV. The PAW data and the cutoff, of 627 eV, are the defaults of the DFT code."]}, "run_times": {"this_property": ["r²SCAN single point (12 atoms, 300 k-points, spin-polarised): 64 s on 8 vCPUs (Intel Xeon).", "NumPy and SciPy, dipolar sum over the spin density: 9 s on 8 vCPUs (Intel Xeon).", "r²SCAN single point with force-theorem magnetic anisotropy, continued from the converged state, 2 runs (12 atoms, 300 k-points, spin-polarised): 10 min (2,400-point k-mesh for the non-self-consistent bands) and 23 min (8,100-point k-mesh for the non-self-consistent bands) on 8 vCPUs (Intel Xeon).", "Together these used 4.6 vCPU-hours."]}}